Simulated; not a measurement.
{"series": "Exchange of Cl in AlClZ2 with HF, in the gas", "what_changes": "the ligand Z, which stays", "about": "These values are gathered from the members' own records, and the series may have further members that aren't given here. A pair of members is compared in the methods that have both. The methods disagree on it if two put it in opposite orders, each by more than any stated margin, and it's otherwise too close to tell if one is within that margin. Signs are counted likewise. A percentage is null where the mean size is within the margin. Agreement between methods doesn't show that they're right.", "quantities": [{"quantity": "the reaction's enthalpy at 298 K, in kJ/mol", "methods_and_checks": ["Single points, in Gaussian bases, on PBE0-D3(BJ) structures, with shared vibrational and spin–orbit terms. CCSD(T) is in a triple-zeta basis, with MP2's correction to quadruple zeta. A member may never have been made. The check that follows covers only the members that are marked as within it. On 30 measured exchange enthalpies (nearly all the mean, per ligand, of replacing all of a centre's halides, methyls or hydrides with HF or water), ωB97M-V is off by a mean of 5 kJ/mol (11%), and passes the marks that were set beforehand."], "members": [{"member": "AlMe2Cl (Z = Me)", "note": "It's within the check.", "ωB97M-V": -22.7, "PBE0-D3(BJ)": -16.4, "r²SCAN-D4": -23.4, "ωB97M(2)": -22.8, "CCSD(T)": -24.4}, {"member": "AlEt2Cl (Z = Et)", "note": "It's within the check.", "ωB97M-V": -19.9, "PBE0-D3(BJ)": -13.8, "r²SCAN-D4": -21.0, "ωB97M(2)": -19.9, "CCSD(T)": -21.5}, {"member": "AlCl3 (Z = Cl)", "note": "It's within the check.", "ωB97M-V": -23.2, "PBE0-D3(BJ)": -16.9, "r²SCAN-D4": -24.6, "ωB97M(2)": -23.6, "CCSD(T)": -25.7}], "agreement": {"margin": 4.0, "all methods": {"on_each_member's_sign": {"agree": 3, "disagree": 0}, "on_each_pair's_order": {"agree": 0, "disagree": 0, "too_close_to_tell": 3}}, "PBE0-D3(BJ) against ωB97M-V": {"on_each_member's_sign": {"agree": 3, "disagree": 0}, "on_each_pair's_order": {"agree": 0, "disagree": 0, "too_close_to_tell": 3}, "mean_difference": 6.23, "mean_absolute_difference_as_percent_of_the_mean_size": 28.4, "mean_absolute_difference_in_changes_between_members_as_percent_of_their_mean_size": null}, "r²SCAN-D4 against ωB97M-V": {"on_each_member's_sign": {"agree": 3, "disagree": 0}, "on_each_pair's_order": {"agree": 0, "disagree": 0, "too_close_to_tell": 3}, "mean_difference": -1.07, "mean_absolute_difference_as_percent_of_the_mean_size": 4.9, "mean_absolute_difference_in_changes_between_members_as_percent_of_their_mean_size": null}, "ωB97M(2) against ωB97M-V": {"on_each_member's_sign": {"agree": 3, "disagree": 0}, "on_each_pair's_order": {"agree": 0, "disagree": 0, "too_close_to_tell": 3}, "mean_difference": -0.167, "mean_absolute_difference_as_percent_of_the_mean_size": 0.8, "mean_absolute_difference_in_changes_between_members_as_percent_of_their_mean_size": null}, "CCSD(T) against ωB97M-V": {"on_each_member's_sign": {"agree": 3, "disagree": 0}, "on_each_pair's_order": {"agree": 0, "disagree": 0, "too_close_to_tell": 3}, "mean_difference": -1.93, "mean_absolute_difference_as_percent_of_the_mean_size": 8.8, "mean_absolute_difference_in_changes_between_members_as_percent_of_their_mean_size": null}}}, {"quantity": "the saddle point's enthalpy over the separate reactants at 298 K, in kJ/mol", "methods_and_checks": ["Single points, in Gaussian bases, on PBE0-D3(BJ) structures, with shared vibrational and spin–orbit terms. CCSD(T) is in a triple-zeta basis, with MP2's correction to quadruple zeta. A member may never have been made. The check that follows covers only the members that are marked as within it. A check on 9 measured activation energies (of β-hydride elimination from alkyls of B, Al and Ga, and of the decay of SiH4, Si2H6 and GeH4) missed its marks, as only 5 gave a saddle in PBE0. With ωB97M-V added for such saddles, 9 of the same cases give one, and ωB97M-V is off by a mean of 10 kJ/mol (6.3%), and most on Si2H6, whose saddle lies under its products. Its changes between like molecules are 83% off, and too few are clear for a verdict. Any complex of the two reactants isn't calculated here. Where a Lewis acid meets a base such as NH3 or H2O, the barrier from their complex can be higher by 100 kJ/mol or more."], "members": [{"member": "AlMe2Cl (Z = Me)", "note": "The saddle lies below the separate reactants, which first bind to each other. In enthalpy the saddle lies below the separate products, so parting those takes more than this barrier.", "ωB97M-V": -38.4, "PBE0-D3(BJ)": -42.2, "r²SCAN-D4": -53.9, "ωB97M(2)": -34.0, "CCSD(T)": -33.4}, {"member": "AlEt2Cl (Z = Et)", "note": "The saddle lies below the separate reactants, which first bind to each other. In enthalpy the saddle lies below the separate products, so parting those takes more than this barrier.", "ωB97M-V": -38.9, "PBE0-D3(BJ)": -42.4, "r²SCAN-D4": -53.7, "ωB97M(2)": -34.3, "CCSD(T)": -33.5}, {"member": "AlCl3 (Z = Cl)", "note": "The saddle lies below the separate reactants, which first bind to each other. In enthalpy the saddle lies below the separate products, so parting those takes more than this barrier.", "ωB97M-V": -40.7, "PBE0-D3(BJ)": -44.9, "r²SCAN-D4": -56.7, "ωB97M(2)": -36.4, "CCSD(T)": -35.8}], "agreement": {"margin": 4.0, "all methods": {"on_each_member's_sign": {"agree": 3, "disagree": 0}, "on_each_pair's_order": {"agree": 0, "disagree": 0, "too_close_to_tell": 3}}, "PBE0-D3(BJ) against ωB97M-V": {"on_each_member's_sign": {"agree": 3, "disagree": 0}, "on_each_pair's_order": {"agree": 0, "disagree": 0, "too_close_to_tell": 3}, "mean_difference": -3.83, "mean_absolute_difference_as_percent_of_the_mean_size": 9.7, "mean_absolute_difference_in_changes_between_members_as_percent_of_their_mean_size": null}, "r²SCAN-D4 against ωB97M-V": {"on_each_member's_sign": {"agree": 3, "disagree": 0}, "on_each_pair's_order": {"agree": 0, "disagree": 0, "too_close_to_tell": 3}, "mean_difference": -15.4, "mean_absolute_difference_as_percent_of_the_mean_size": 39.2, "mean_absolute_difference_in_changes_between_members_as_percent_of_their_mean_size": null}, "ωB97M(2) against ωB97M-V": {"on_each_member's_sign": {"agree": 3, "disagree": 0}, "on_each_pair's_order": {"agree": 0, "disagree": 0, "too_close_to_tell": 3}, "mean_difference": 4.43, "mean_absolute_difference_as_percent_of_the_mean_size": 11.3, "mean_absolute_difference_in_changes_between_members_as_percent_of_their_mean_size": null}, "CCSD(T) against ωB97M-V": {"on_each_member's_sign": {"agree": 3, "disagree": 0}, "on_each_pair's_order": {"agree": 0, "disagree": 0, "too_close_to_tell": 3}, "mean_difference": 5.1, "mean_absolute_difference_as_percent_of_the_mean_size": 13.0, "mean_absolute_difference_in_changes_between_members_as_percent_of_their_mean_size": null}}}]}